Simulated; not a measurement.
{"series": "Capture at the levels of v_N in wurtzite GaN", "what_changes": "the charge", "about": "These values are gathered from the members' own records, and the series may have further members that aren't given here. A pair of members is compared in the methods that have both. The methods disagree on it if two put it in opposite orders, each by more than any stated margin, and it's otherwise too close to tell if one is within that margin. Signs are counted likewise. A percentage is null where the mean size is within the margin. Agreement between methods doesn't show that they're right.", "quantities": [{"quantity": "the level above the valence band, in eV", "methods_and_checks": ["DFT, in supercells of 120 to 224 sites, with the screened hybrid HSE06, r²SCAN with 1/ε∞ of exact exchange (DD-r²SCAN), the middle-range hybrid HISS and plain r²SCAN. Each has its own band edges and its own curves, along the line between the two charges' minima. A small v is a vacancy. HSE06's levels passed their lab check, missing 55 measured ones, mostly in Si, Ge and GaN, by 0.13 eV on average (10% of the gap), while HISS's and r²SCAN's failed it. HSE06's differences within a host missed by 0.14 eV, nearly their own mean size, its only three in oxides were about 0.4 eV too shallow, and no gate oxide or silicon nitride was checked."], "members": [{"member": "(+3/+2)", "note": "+2 is never the stable charge. It's outside the gap in r²SCAN.", "HSE06": 0.49, "DD-r²SCAN": 0.7, "HISS": 0.93, "r²SCAN": -0.1}, {"member": "(+2/+1)", "note": "+2 is never the stable charge. It's outside the gap in r²SCAN.", "HSE06": 0.4, "DD-r²SCAN": 0.68, "HISS": 0.87, "r²SCAN": -0.13}, {"member": "(+1/0)", "note": "It's outside the gap in r²SCAN.", "HSE06": 3.1, "DD-r²SCAN": 3.3, "HISS": 3.62, "r²SCAN": 2.43}], "agreement": {"margin": 0.03, "all methods": {"on_each_pair's_order": {"disagree": 0}}, "DD-r²SCAN against HSE06": {"on_each_member's_sign": {"disagree": 0}, "on_each_pair's_order": {"disagree": 0}, "mean_difference": 0.23, "mean_absolute_difference_as_percent_of_the_mean_size": 17.3}, "HISS against HSE06": {"on_each_member's_sign": {"disagree": 0}, "on_each_pair's_order": {"disagree": 0}, "mean_difference": 0.477, "mean_absolute_difference_as_percent_of_the_mean_size": 35.8}, "r²SCAN against HSE06": {"on_each_pair's_order": {"disagree": 0}, "mean_difference": -0.597, "mean_absolute_difference_as_percent_of_the_mean_size": 44.9, "mean_absolute_difference_in_changes_between_members_as_percent_of_their_mean_size": 5.2}}}, {"quantity": "the mean of the two charges' relaxation energies, in eV", "methods_and_checks": ["DFT, in supercells of 120 to 224 sites, with the screened hybrid HSE06, r²SCAN with 1/ε∞ of exact exchange (DD-r²SCAN), the middle-range hybrid HISS and plain r²SCAN. Each has its own band edges and its own curves, along the line between the two charges' minima. A small v is a vacancy. These missed their lab check: 20 in HSE06, mostly in GaN, were too large by 0.17 eV on average (53% of their mean), as an offset and not a factor, though changes within a host were good to 28%."], "members": [{"member": "(+3/+2)", "note": "+2 is never the stable charge.", "HSE06": 0.9, "DD-r²SCAN": 0.91, "HISS": 0.96, "r²SCAN": 0.8}, {"member": "(+2/+1)", "note": "+2 is never the stable charge. r²SCAN's rests on an extended curve.", "HSE06": 0.87, "DD-r²SCAN": 0.89, "HISS": 0.97, "r²SCAN": 0.76}, {"member": "(+1/0)", "note": "HSE06's, DD-r²SCAN's, HISS's and r²SCAN's rest on an extended curve.", "HSE06": 0.76, "DD-r²SCAN": 0.77, "HISS": 0.85, "r²SCAN": 0.69}], "agreement": {"margin": 0.03, "all methods": {"on_each_member's_sign": {"disagree": 0}, "on_each_pair's_order": {"disagree": 0}}, "DD-r²SCAN against HSE06": {"on_each_member's_sign": {"disagree": 0}, "on_each_pair's_order": {"disagree": 0}, "mean_difference": 0.0133, "mean_absolute_difference_as_percent_of_the_mean_size": 1.6, "mean_absolute_difference_in_changes_between_members_as_percent_of_their_mean_size": 7.1}, "HISS against HSE06": {"on_each_member's_sign": {"disagree": 0}, "on_each_pair's_order": {"disagree": 0}, "mean_difference": 0.0833, "mean_absolute_difference_as_percent_of_the_mean_size": 9.9, "mean_absolute_difference_in_changes_between_members_as_percent_of_their_mean_size": 28.6}, "r²SCAN against HSE06": {"on_each_member's_sign": {"disagree": 0}, "on_each_pair's_order": {"disagree": 0}, "mean_difference": -0.0933, "mean_absolute_difference_as_percent_of_the_mean_size": 11.1, "mean_absolute_difference_in_changes_between_members_as_percent_of_their_mean_size": 28.6}}}, {"quantity": "the classical barrier to capturing an electron, in eV, where the level is in the gap and the curves give one under 2.5", "methods_and_checks": ["DFT, in supercells of 120 to 224 sites, with the screened hybrid HSE06, r²SCAN with 1/ε∞ of exact exchange (DD-r²SCAN), the middle-range hybrid HISS and plain r²SCAN. Each has its own band edges and its own curves, along the line between the two charges' minima. A small v is a vacancy. These missed their lab check: half of 16 in HSE06 were 0.12 to 2.3 eV where the measured activation energy is under 0.09, so a high one doesn't show that the real capture is slow."], "members": [{"member": "(+3/+2)", "note": "+2 is never the stable charge. HSE06's, DD-r²SCAN's and HISS's rest on an extended curve."}, {"member": "(+2/+1)", "note": "+2 is never the stable charge. HSE06's rests on an extended curve."}, {"member": "(+1/0)", "note": "HSE06's, DD-r²SCAN's and HISS's rest on an extended curve.", "DD-r²SCAN": 0.04, "HISS": 0.05}]}, {"quantity": "the classical barrier to capturing a hole, in eV, where the level is in the gap and the curves give one under 2.5", "methods_and_checks": ["DFT, in supercells of 120 to 224 sites, with the screened hybrid HSE06, r²SCAN with 1/ε∞ of exact exchange (DD-r²SCAN), the middle-range hybrid HISS and plain r²SCAN. Each has its own band edges and its own curves, along the line between the two charges' minima. A small v is a vacancy. These missed their lab check: half of 16 in HSE06 were 0.12 to 2.3 eV where the measured activation energy is under 0.09, so a high one doesn't show that the real capture is slow."], "members": [{"member": "(+3/+2)", "note": "+2 is never the stable charge.", "HSE06": 0.04, "DD-r²SCAN": 0.01, "HISS": 0.0}, {"member": "(+2/+1)", "note": "+2 is never the stable charge.", "HSE06": 0.06, "DD-r²SCAN": 0.01, "HISS": 0.0}, {"member": "(+1/0)"}]}]}